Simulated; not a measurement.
{"film": "amorphous In–Zn oxide (In:Zn = 1:1)", "defect": "an oxygen vacancy", "series": "Oxygen vacancies in amorphous In–Zn oxide (In:Zn = 1:1), from site to site", "method": "Plane-wave PAW DFT in our DFT code, at the one k-point (¼, ¼, ¼) and at the film's own fixed lattice. r²SCAN found the structures, with the middle of a smooth cutoff at 330 eV in the searches and then at 540 eV. HSE06, DD-PBE0 and HISS are single points at those structures, at 510 eV. DD-PBE0 has 1/ε∞ = 0.248 of exact exchange, by the film's calculated ε∞, and HISS is a double range-separated hybrid. An even number of electrons was relaxed without spin, and then tested for a lower magnetic state in r²SCAN, but in the hybrids only at saddles with a narrow gap. \"HSE06, relaxed\" is no single point, but has each structure converged again in HSE06. At each charge DFT relaxed starting structures about the site, and for a full shell that stayed there a learned potential proposed more. The lowest form at the site was taken, which needn't be the lowest in the cell. Where hops were searched, it then settled, step by step, into any lower minimum that it reaches with its electrons kept, either over less than 0.2 eV or, if that minimum is no hop away, by a way no higher than its lowest hop. Values are for the settled form unless they say otherwise. A vacancy lies at that O site of the perfect film which is left over when all O are matched to those by the least movement, so it can move while trapped electrons stay on some of the same metals. An ionised one often settles at another site, and its main level then includes that move. Annealing, which wasn't done, would let an ionised one find lower sites and the glass close up further about it, and so raise its levels. A formation energy has the Fermi level at the conduction edge, counts O from ½O₂ and H from ½H₂ at rest, and has Kumagai and Oba's correction for a charge's images. A level (q/q′) is the Fermi level at which those charges tie. Levels are counted from the same method's conduction edge in the perfect cell, with its atoms at rest, so a negative one is in the gap and a positive one in the band. That edge is at Γ, from a 2×2×2 mesh. Electrons that spread over more than a quarter of the atoms are the band's, and give no value. Atoms' shares and charges, lengths and harmonic wavenumbers are r²SCAN's. A free energy adds the ideal gas and three modes for each atom that comes or goes, and no other change in the film's vibrations or edges. To see whether the glass itself had relaxed, each full shell's form was undone, with any missing O put back in the best of up to 25 holes. A form one hop away wasn't, and may include such a gain. It's the end of one of the lowest few hops, and others may end lower. In, Ga and Zn count as bonded to O within 2.65, 2.35 and 2.5 Å, and to H within 2.45, 2.2 and 2.25. A bond to O is broken or made if it passes that by 0.15 Å on both sides. Coordinates are in Å from the O, the vacant site, the H or the middle of two H.", "film's_making": "The film is modelled by 7 cubic, periodic and stoichiometric cells of 162 atoms, with no surface and no hydrogen of their own. A learned potential cooled each from a melt, at 10 K/ps from 1,900 to 700 K, at no pressure. 5 more of this film's cells were dropped for beginning to crystallise. r²SCAN relaxed the cells to zero pressure, though a cube keeps a shear stress of about 1 GPa, and aged them: it put a vacancy (neutral, and +2) or a proton at each O, or a hydride beside each metal atom, relaxed, undid that and relaxed again, and kept any form that was over 0.04 eV lower with no O–O or metal–metal bond. A wider search can still find lower ones. A sputtered or ALD film isn't made so, and its structure may differ.", "known_errors": "At 34 sites r²SCAN's search was repeated with twice the effort and another seed. Of their 60 forms, 49 kept their energy within 0.05 eV. Seven came out lower, by up to 0.4 eV (about 30% of r²SCAN's gap), and four higher, by up to 0.75. Forms in five compositions were relaxed again in cells eight times as large, in r²SCAN at the lower cutoff and with no new search. Some bare vacancies then gave their electrons to the band, and fell by 0.4 to 1.5 eV (30% of r²SCAN's gap or more), so the small cell can hold forms that a film wouldn't. They were all three neutral ones whose filled level lay within 0.3 eV of the conduction edge, three of 13 from there to 0.7, and seven of nine at +1 within 0.6, but none of 13 deeper forms. With electrons kept at the defect, 39 levels moved by 0.05 eV (root mean square; 4% of that gap), and 81 formation energies by 0.06, but 20 others, in which more than five atoms move over 0.5 Å, by 0.18 (15%). At the same structures, 16 r²SCAN levels differed in VASP by 0.04 eV, and 40 formation energies by 0.07 (root mean squares; 3 and 5% of the gap). From each method's conduction edge, 29 levels lay on average 0.57 eV higher in r²SCAN than in the RPA with G₀W₀'s edge, and 0.40 higher in HSE06 (19 and 14% of G₀W₀'s gap). DD-PBE0's and HISS's differed from the RPA's by 2 and 5% of it (root mean squares), though their gaps are 17% wider. Where the ionised vacancy barely stays at its site, how far it settles depends on the search. ", "lab_check": "We found no measured thermodynamic level or formation energy of this defect in an amorphous film, so those and their trends with composition are unchecked. In crystalline ZnO, each method makes the vacancy deep, with no stable +1 charge, as is observed. Its filled level's depth there was 32% (1.0 eV) less than its absorption peak's energy in HSE06, which misses our bar of 0.8 eV, and 9 to 11% less in DD-PBE0 and HISS. With no bar set, 53 neutral vacancies' filled levels in amorphous InGaZnO₄ were compared with the mean optical depths of states in two sorts of transistor, which were put down to vacancies only by comparison with DFT. On average HSE06's were 17 and 31% too shallow, DD-PBE0's 36 and 13% too deep, and HISS's within 15%. HSE06's gap of amorphous InGaZnO₄ is 21% under measured ones, and DD-PBE0's and HISS's are 8 to 9% over.", "cell": {"atoms": "In36 Zn36 O90", "side_Å": 12.79, "film's_density_g/cm³": 6.32}, "site": "cell 5, site 127 (InZn2), an O that was chosen at random, apart from its cell's others", "that_O_in_the_perfect_film": {"its_metals_(and_how_many_O_each_has)": "Zn at 1.84 Å (4 O), Zn at 1.90 Å (4 O), In at 2.09 Å (5 O)", "Bader_charge_e": -1.26, "electron's_potential_energy_over_the_mean_at_O_eV": 0.63, "atoms_within_3.5_Å_xyz": "O 0.00 0.00 0.00; Zn -0.78 1.29 -1.06; Zn 0.49 -1.44 -1.13; In 0.97 0.61 1.75; O 2.20 -1.99 -0.13; O 0.82 -1.41 2.49; O 0.66 2.76 -1.04; O -0.46 -3.00 -0.23; O -0.13 2.30 2.14; O -2.46 -1.37 1.53; O 2.87 1.21 0.88; O -0.65 1.25 -3.03; Zn 3.42 -0.60 0.40"}, "cell's_gap_eV": {"r²SCAN": 0.99, "HSE06": 2.07, "DD-PBE0": 2.74, "HISS": 2.95, "HSE06, relaxed": 2.12}, "calculated_static_permittivity_in_the_correction": 14.6, "charges": [{"charge": "+2", "starting_structures": "28, of which 1 went to another place or bonding", "film's_change": {"furthest_move": "O by 1.39 Å", "move_over_0.5_Å": "2 O, 1 Zn and 2 In", "bonds_broken": "2 In–O and 4 Zn–O", "bonds_made": "2 In–O and 5 Zn–O"}, "atoms_within_3.5_Å_xyz": "Zn -0.88 1.52 -1.14; Zn 0.58 -1.45 -1.45; O 0.06 0.35 -2.25; In 1.14 0.69 2.17; O 0.44 -1.22 2.24; O 2.11 -1.78 -0.23; O 0.67 2.68 -0.88; O -0.46 -2.85 -0.39; O -2.48 -1.26 1.39; O 2.71 1.17 1.00; O -0.16 2.25 2.27; In 0.97 -2.95 1.26", "formation_energy_eV": {"r²SCAN": 2.46, "HSE06": 2.47, "DD-PBE0": 3.08, "HISS": 3.53, "HSE06, relaxed": 2.56}, "of_which_the_images'_correction_in_r²SCAN_eV": 0.38}, {"charge": "+1", "starting_structures": "5, of which 2 gave electrons to the conduction band", "trapped_electrons": {"of_the_highest_filled_level": "Zn with 3 O has 27% (and gains 0.37 e), Zn with 3 O has 18% (and gains 0.24 e)", "closest_of_those_metals": "Zn–Zn at 2.80 Å, against 3.01 in the perfect film"}, "film's_change": {"furthest_move": "Zn by 0.79 Å", "move_over_0.5_Å": "1 Zn and 1 In", "bonds_broken": "1 In–O and 1 Zn–O", "bonds_made": "1 In–O and 1 Zn–O"}, "trapped_electrons'_Kohn–Sham_level_eV": {"r²SCAN": -0.37, "HSE06": -0.84, "DD-PBE0": -1.48, "HISS": -1.39, "HSE06, relaxed": -0.88}, "formation_energy_eV": {"r²SCAN": 3.04, "HSE06": 3.05, "DD-PBE0": 3.36, "HISS": 3.86, "HSE06, relaxed": 3.09}, "of_which_the_images'_correction_in_r²SCAN_eV": 0.11}, {"charge": "0", "starting_structures": "28, of which 6 gave electrons to the conduction band", "trapped_electrons": {"of_the_highest_filled_level": "Zn with 3 O has 14% (and gains 0.49 e), Zn with 3 O has 10% (and gains 0.31 e), In with 3 O has 9% (and gains 0.45 e)", "closest_of_those_metals": "Zn–In at 2.60 Å, against 3.37 in the perfect film"}, "film's_change": {"furthest_move": "In by 0.87 Å", "move_over_0.5_Å": "2 In, 1 O and 1 Zn", "bonds_broken": "3 In–O and 3 Zn–O", "bonds_made": "3 In–O and 2 Zn–O"}, "atoms_within_3.5_Å_xyz": "In 0.52 0.47 0.99; Zn -0.72 1.06 -1.21; Zn 0.38 -1.33 -1.15; O 0.53 -1.18 2.26; O 2.12 -1.79 -0.14; O -0.44 2.12 1.87; O 2.49 1.18 0.90; O -0.46 -2.92 -0.25; O 0.66 2.70 -1.07; O -2.48 -1.34 1.45; In 1.01 -2.97 1.35; O -0.67 1.26 -3.13; O -2.40 2.20 -1.16", "trapped_electrons'_Kohn–Sham_level_eV": {"r²SCAN": -0.72, "HSE06": -1.41, "DD-PBE0": -2.06, "HISS": -2.04, "HSE06, relaxed": -1.48}, "formation_energy_eV": {"r²SCAN": 3.0, "HSE06": 2.85, "DD-PBE0": 2.86, "HISS": 3.34, "HSE06, relaxed": 2.87}}], "level_(+2/0)_from_the_conduction_edge_eV": {"r²SCAN": 0.27, "HSE06": 0.19, "DD-PBE0": -0.11, "HISS": -0.1, "HSE06, relaxed": 0.16}, "stable_charge_at_the_conduction_edge,_before_any_hop": {"r²SCAN": "+2", "HSE06": "+2", "DD-PBE0": "0", "HISS": "0", "HSE06, relaxed": "+2"}, "those_methods_agree_on_it": false, "levels_with_every_charge_at_the_chosen_site_eV": {"(+2/+1)": {"r²SCAN": 0.58, "HSE06": 0.58, "DD-PBE0": 0.28, "HISS": 0.33, "HSE06, relaxed": 0.53}, "(+1/0)": {"r²SCAN": -0.05, "HSE06": -0.19, "DD-PBE0": -0.5, "HISS": -0.52, "HSE06, relaxed": -0.22}}, "correlation_energy_U_there,_the_second_electron's_level_less_the_first's_eV": {"r²SCAN": -0.63, "HSE06": -0.77, "DD-PBE0": -0.78, "HISS": -0.84, "HSE06, relaxed": -0.75}, "notes": ["At charge +1, in r²SCAN, the highest filled level lies over the conduction edge or within 0.6 eV of it, so in a larger cell the band may take its electrons."], "note_on_the_runs": "A run of rough relaxations has up to four, with the time of all and the steps of the longest.", "run_times": ["rough r²SCAN relaxations of a search, in our DFT code, 33 runs (161 to 162 atoms): 44 to 669 s each on 8 vCPUs (AMD EPYC, Intel Xeon).", "relaxations with a learned potential, and not DFT, 2 runs (161 atoms): 7 to 8 s each on one shared H100.", "r²SCAN relaxation and single point, in our DFT code, 3 runs (161 atoms): 209 to 593 s each on 8 vCPUs (AMD EPYC, Intel Xeon).", "single points in HSE06, DD-PBE0, HISS, with the search for lower states, in our DFT code, 3 runs (161 to 162 atoms): 35 to 38 s each on one H200.", "HSE06 relaxation and single point, in our DFT code, 3 runs (161 to 162 atoms): 19 to 26 s each on one H200.", "rough r²SCAN relaxations of a search, in our DFT code, 2 runs (161 atoms): 150 to 559 s each on 4 vCPUs (AMD EPYC, Intel Xeon).", "single points in HSE06, DD-PBE0, HISS, with the search for lower states, in our DFT code (161 atoms): 113 s on one H100.", "HSE06 relaxation and single point, in our DFT code (161 atoms): 2,968 s on 16 vCPUs (Intel Xeon).", "the molecule O₂ in each method, in our DFT code (2 atoms): 44 s on one H200.", "r²SCAN force constants by finite differences, in our DFT code (162 atoms): 225 s on 8 vCPUs (AMD EPYC).", "r²SCAN relaxation and single point, in our DFT code (162 atoms): 14 s on one H200.", "single points in r²SCAN, HSE06, DD-PBE0, HISS, with the search for lower states, in our DFT code (162 atoms): 119 s on one H200.", "single points in HSE06, with the search for lower states, in our DFT code (162 atoms): 34 s on one H200."]}